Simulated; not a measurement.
{"formula": "V6FeRh", "space_group": "Cmmm", "property": "Bader charges", "method": {"name": "r²SCAN, with Bader's analysis of the density", "program": "our DFT code", "known_error": "In our tests on over 100 crystals, our DFT code's and VASP's mean charges of an element differed by 0.01 e in the median, and by about 0.3 e at most, in perchlorates, where our DFT code's match a calculation with all the electrons."}, "notes": ["Sites are numbered by element in the order of the structure's list, and are given only where an element's atoms differ by 0.05 e or more.", "A Bader charge is not an oxidation state: in a salt it's usually smaller, and in an alloy it also counts how the atoms share the space.", "Our own script averages the atoms' charges, and gives any maximum of the density on a bond between two like atoms of a non-metal or metalloid to those atoms.", "Electrons between the atoms, as in an electride, count as an atom's unless the density has a maximum there.", "The remaining notes are on the crystal's structure and ground state.", "r²SCAN puts the magnetic metals Cr, Fe and Co too low in energy beside many of their compounds, so one that has been made can seem unstable, most of all where that element is among its competing phases.", "r²SCAN can give a metal moments that are too large, or that the real one lacks, and can choose the wrong order."], "structure": {"cell": {"a": 5.942, "b": 8.375, "c": 4.165}, "sites": [["V", "4e", 0.25, 0.25, 0], ["V", "4h", 0.2427, 0, 0.5], ["V", "4j", 0, 0.2482, 0.5], ["Fe", "2a", 0, 0, 0], ["Rh", "2b", 0.5, 0, 0]], "relaxed_in": "r²SCAN", "starting_structure": "a calculated one from the Alexandria database"}, "values": {"mean_charges_e": {"V": 0.46, "Fe": -0.95, "Rh": -1.78}, "charges_of_unlike_sites_e": {"V1": 0.56, "V2": 0.56, "V3": 0.25}, "mean_basin_volumes_Å3": {"V": 11.5, "Fe": 14.9, "Rh": 19.6}}, "ground_state": {"method": "r²SCAN", "program": "our DFT code", "energy_above_hull_meV_per_atom": 42, "magnetic_order": "ferrimagnetic"}, "run_times": {"this_property": ["Our DFT code, r²SCAN single point with Bader charges (8 atoms, 840 k-points, spin-polarised): 58 s on 16 vCPUs (AMD EPYC)."]}}